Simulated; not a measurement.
{"formula": "AcTeCl", "space_group": "P4/nmm", "property": "band gap", "method": {"name": "HSE06, without phonons or spin–orbit coupling, but for the values that name the coupling", "program": "dft", "known_error": "In our tests on 150 semiconductors to which it gave 1 to 4 eV, HSE06 missed the measured gap by 0.3 eV on average, and was up to about 1 eV too narrow in ionic ones."}, "notes": ["The change that spin–orbit coupling makes to the gap is from HSE06 made self-consistent with it.", "In our tests on 16 gaps under 4 eV, HSE06 with the coupling was 0.2 eV narrower than measured on average, and it can be 1 eV narrower in an ionic crystal."], "values": {"band_gap_eV": 1.61, "gap_type": "direct", "valence_top_at": "Γ", "conduction_bottom_at": "Γ", "least_direct_gap_eV": 1.61, "band_gap_with_spin_orbit_eV": 1.24, "least_direct_gap_with_spin_orbit_eV": 1.24}, "structure": {"origin_choice": 2, "cell": {"a": 4.671, "c": 8.478}, "sites": [["Ac", "2c", 0.25, 0.25, 0.2428], ["Te", "2c", 0.25, 0.25, 0.6423], ["Cl", "2a", 0.75, 0.25, 0]], "relaxed_in": "r²SCAN+rVV10", "starting_structure": "a calculated one from the Alexandria database"}, "ground_state": {"method": "r²SCAN+rVV10", "program": "dft", "energy_above_hull_meV_per_atom": 0, "band_gap_eV": 1.27, "band_gap_with_spin_orbit_eV": 0.99, "magnetic_order": "none"}, "run_times": {"this_property": ["HSE06 single point, 2 runs (6 atoms): 8 s (18 k-points) and 15 s (72 k-points) on 16 vCPUs (Intel Xeon).", "HSE06+SOC single point (6 atoms, 18 k-points): 2.7 min on 16 vCPUs (Intel Xeon).", "Together these used 50 vCPU-minutes."]}}